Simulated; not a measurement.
{"formula": "CoPdCu", "space_group": "P4/nmm", "property": "optical response and colour of a metal", "method": {"name": "r²SCAN", "program": "dft", "known_error": "In our tests on 21 metals, its reflectance near 633 nm missed the measured one by 4 percentage points in the median, but by 19 to 28 in copper, TiN and AuAl₂, and in an earlier test by 38 in VN."}, "notes": ["The spectrum is that of independent particles, without local fields or spin–orbit coupling. The free electrons' damping isn't calculated, but taken as 0.1 eV. The transitions between bands are smeared by 0.1 eV, and their lifetimes, which would smooth peaks and dips, are left out.", "A reflectance is a flat surface's at normal incidence, and the colour is that of its mirror reflection in daylight. They and ε are means over polarisations. The film is free-standing and has that mean ε, and the sunlight is AM1.5G. The sphere is far smaller than the wavelength, and a value for a range is a mean over photon energy.", "r²SCAN puts the filled d bands of Cu too high, so any transitions from them begin too low, in a true metal by some tenths of an eV. These are the figures of the magnetic order that is given, and can change much with that order. The plasma energy and colour can be far off if the moments are false.", "The lowest plasmon is taken as the first energy at which ε₁ rises through zero with an ε₂ under 2, or under 5 if that zero is sharp.", "The remaining notes are on the crystal's structure and ground state.", "r²SCAN puts the magnetic metals Cr, Fe and Co too low in energy beside many of their compounds, so one that has been made can seem unstable, most of all where that element is among its competing phases.", "r²SCAN can give a metal moments that are too large, or that the real one lacks, and can choose the wrong order."], "caution": "The crystal's structure or ground state is in some doubt; see the notes after the results.", "values": {"unscreened_plasma_energy_of_free_electrons_eV": 5.69, "polarisation_of_plasmon_and_onset": "none, as they are those of the mean ε", "lowest_plasmon_eV": null, "interband_onset_eV": null, "reflectance_percent": {"450 nm": 58, "550 nm": 64, "633 nm": 70, "650 nm": 71}, "permittivity_at_633_nm": {"ε1": -14, "ε2": 17}, "interband_ε2": {"0.5 eV": 58, "0.75 eV": 49, "1 eV": 45, "1.25 eV": 41, "1.5 eV": 31, "2 eV": 16, "3 eV": 11, "5 eV": 4.8}, "plasmonic_quality_−ε1/ε2_at_633_nm": 0.77, "colour_CIELAB": {"L*": 84, "a*": 1, "b*": 6, "C*": 6}, "sunlight_absorbed_by_an_opaque_piece_percent": 30, "daylight_through_a_10_nm_film_percent": 26, "width_of_hyperbolic_range_eV": 0.0, "absorption_of_a_small_sphere_in_water_um2_per_um3": {"400 to 700 nm": 18, "700 to 1350 nm": 3.5}, "mean_interband_ε2_from_800_to_2500_nm": 43}, "structure": {"origin_choice": 2, "cell": {"a": 2.899, "c": 9.005}, "sites": [["Co", "2c", 0.25, 0.25, 0.0661], ["Pd", "2c", 0.25, 0.25, 0.7521], ["Cu", "2c", 0.25, 0.25, 0.4264]], "relaxed_in": "r²SCAN", "starting_structure": "a calculated one from the Alexandria database"}, "ground_state": {"method": "r²SCAN", "program": "dft", "energy_above_hull_meV_per_atom": 65, "magnetic_order": "ferromagnetic"}, "notes_on_the_results": {"notes": ["The free electrons' plasma energy is 5.69 eV (5.7 across c and 5.8 along c). The mean ε₁ first rises through zero at 7.99 eV, but with an ε₂ of 2.4 that is too damped to count as a plasmon. With such a loss a zero counts only if its width is under a fifth of its energy, and this one's width is 4.08 eV. The mean ε has no plasmon up to 24 eV.", "The mean ε₂ of the transitions between bands is already over 1 at 0.3 eV, the lowest energy that is looked at, so no onset is given.", "The absorption of a small sphere of it in water has no strong, clear peak between 0.5 and 5 eV, but rises to 96 μm² per μm³ by 5 eV. The sphere's plasmon needs ε₁ near −3.5 and a small ε₂.", "From 7.91 eV to 8 eV, the highest that is looked at, ε₁ is negative for one polarisation and positive for another. But to count as hyperbolic it has to be larger in size than ε₂ in both, and no such range is 0.05 eV wide. Within that stretch it comes nearest at 7.96 eV, where ε is −0.09 + 2.5i across c and 0.08 + 2.3i along c.", "The remaining notes are on the crystal's structure and ground state.", "The crystal's relaxation moved far from the starting structure.", "The crystal's relaxation began in space group P2_1/m with 6 atoms in the primitive cell, and ended within 0.03 Å of the higher symmetry of space group P4/nmm."]}, "run_times": {"this_property": ["r²SCAN single point with independent-particle optics (6 atoms, 1,152 k-points, 103 bands, k·p interpolation between the k-points, spin-polarised): 4.0 min on 4 vCPUs (Intel Xeon)."]}}